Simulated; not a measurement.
{"formula": "HfNBr", "space_group": "R-3m", "property": "lattice thermal conductivity", "of": {"temperature_K": 300}, "method": {"name": "the phonons' Boltzmann equation with three-phonon, four-phonon and isotope scattering, and wave-like tunnelling between branches, on forces from r²SCAN+rVV10", "program": "The DFT code, phono3py 4.13 and FourPhonon 1.3, with our own scripts for the force constants", "known_error": "In our test of r²SCAN+rVV10 near 300 K on 14 crystals of layers or chains, and none of molecules, it was typically a factor of 1.4 from the measured value, and mostly too high."}, "notes": ["The conductivity is a mean over directions, for the perfect lattice as it is at 0 K, whether or not that survives to this temperature.", "The force constants were fitted to the forces in 124 randomly displaced supercells, with Born charges found by perturbation theory with r²SCAN.", "Across weak bonds the value is the least sure: in three layered crystals, other random supercells moved it by 11 to 24%, and the ratio of the best direction to the worst by up to 37%.", "The strongest bonds set the cubic forces' share, which says little of a loosely held atom.", "The carriers' medians are weighted by the heat that each mode carries, and that of the free path needn't be the product of the other two. These medians follow whichever modes still carry the heat, so more scattering can raise them.", "The carriers' speed along a direction is only its part that way, and the figures that name no direction are of the mean.", "Branches are counted from the lowest at each wavevector.", "The phonons' mesh has 2,025 wavevectors, and a listed mode's share of the heat is that of all its equivalent wavevectors together. The modes nearest Γ also stand for the longer waves that the mesh misses, so their shares, and those of the lowest frequencies, depend on the mesh.", "The grains' walls are taken to scatter every phonon. The values by axis within one grain include tunnelling.", "The crystal is taken as perfectly ordered, and any mixing of its elements on one kind of site, as in a solid solution, would usually lower the conductivity, and greatly if their masses differ widely.", "Wavevectors q are in the reciprocal axes of the conventional cell.", "The values leave out spin–orbit coupling.", "The remaining notes are on the crystal's structure and ground state.", "The gap in r²SCAN+rVV10 is typically 20 to 30% too narrow, by our tests."], "caution": "Some of these results are doubtful; see the notes after them.", "values": {"conductivity_W_per_m_K": 14, "conductivity_by_axis_W_per_m_K": {"a": 20, "b": 20, "c": 1.6}, "isotopically_pure_conductivity_W_per_m_K": 14, "conductivity_in_100_nm_grains_W_per_m_K": 9.2, "conductivity_by_axis_within_one_100_nm_grain_W_per_m_K": {"a": 13, "b": 13, "c": 0.68}, "frequency_below_which_heat_is_carried_in_100_nm_grains_cm-1": {"50%": 96, "90%": 172}, "percent_of_heat_by_the_lowest_three_branches_in_100_nm_grains": 65, "lattice_thermal_diffusivity_mm2_per_s": 7.5, "isochoric_heat_capacity_MJ_per_m3_K": 1.87, "heat_carriers": {"median_free_path_nm": 40, "median_speed_km_per_s": 2.4, "median_lifetime_ps": 16, "percent_of_heat_capacity_that_carries_half_the_heat": 4.5}, "heat_carriers_along_the_best_direction": {"median_speed_km_per_s": 2.1, "median_lifetime_ps": 15, "percent_of_heat_capacity_that_carries_half_the_heat": 3.1}, "heat_carriers_along_the_worst_direction": {"median_speed_km_per_s": 1.4, "median_lifetime_ps": 100, "percent_of_heat_capacity_that_carries_half_the_heat": 0.07}, "frequency_below_which_heat_is_carried_cm-1": {"50%": 80, "90%": 150}, "percent_of_heat_by_frequency_cm-1": {"0 to 25": 10, "25 to 50": 20, "50 to 75": 18, "75 to 100": 17, "100 to 125": 15, "125 to 150": 9, "150 to 175": 3, "175 to 200": 1, "200 to 225": 1, "over 225": 4}, "percent_of_heat_by_branch": {"1": 22, "2": 28, "3": 24, "4": 4, "5": 4, "6": 4, "7 to 18": 15}, "modes_that_carry_the_most_heat": [{"branch": 3, "at": "q = (1/15, 0, 0)", "equivalent_wavevectors": 6, "frequency_cm-1": 34, "speed_km_per_s": 4.7, "lifetime_ps": 46, "percent_of_heat": 1.9}, {"branch": 3, "at": "q = (1/15, 0, 1/3)", "equivalent_wavevectors": 6, "frequency_cm-1": 35, "speed_km_per_s": 4.7, "lifetime_ps": 46, "percent_of_heat": 1.5}, {"branch": 3, "at": "q = (0, 1/15, 1/3)", "equivalent_wavevectors": 6, "frequency_cm-1": 34, "speed_km_per_s": 4.7, "lifetime_ps": 42, "percent_of_heat": 1.4}, {"branch": 3, "at": "q = (0, 0, 1/3)", "equivalent_wavevectors": 2, "frequency_cm-1": 9, "speed_km_per_s": 2.4, "lifetime_ps": 720, "percent_of_heat": 1.2}, {"branch": 2, "at": "q = (1/15, 0, 0)", "equivalent_wavevectors": 6, "frequency_cm-1": 18, "speed_km_per_s": 2.5, "lifetime_ps": 97, "percent_of_heat": 1.2}, {"branch": 3, "at": "q = (1/15, 1/15, 1/3)", "equivalent_wavevectors": 12, "frequency_cm-1": 58, "speed_km_per_s": 4.3, "lifetime_ps": 25, "percent_of_heat": 1.1}, {"branch": 3, "at": "q = (1/15, 0, 2/3)", "equivalent_wavevectors": 6, "frequency_cm-1": 36, "speed_km_per_s": 4.5, "lifetime_ps": 44, "percent_of_heat": 1.1}, {"branch": 1, "at": "q = (1/15, 0, 0)", "equivalent_wavevectors": 6, "frequency_cm-1": 10, "speed_km_per_s": 2.1, "lifetime_ps": 120, "percent_of_heat": 1.0}], "heat_capacity_weighted_anharmonic_linewidth_percent_of_frequency": 0.6, "cubic_forces_at_classical_thermal_displacements_percent_of_harmonic": 13, "four_phonon_percent_of_heat_carrying_phonons_scattering": 8, "tunnelling_percent_of_conductivity": 0}, "structure": {"cell": {"a": 3.603, "c": 29.341}, "sites": [["Hf", "6c", 0, 0, 0.2107], ["N", "6c", 0, 0, 0.1373], ["Br", "6c", 0, 0, 0.3887]], "relaxed_in": "r²SCAN+rVV10", "starting_structure": "a calculated one from the Materials Project"}, "ground_state": {"method": "r²SCAN+rVV10", "program": "dft", "energy_above_hull_meV_per_atom": 0, "magnetic_order": "none"}, "notes_on_the_results": {"notes": ["The conductivity would be 16% higher without four-phonon scattering, and 10% lower in the relaxation-time approximation.", "Our own correction for the longest sound waves, which phono3py's mesh samples poorly, gives 5% of the conductivity.", "By the fitted force constants, the lowest optical mode at Γ is 83 cm⁻¹, moving the atoms mostly perpendicular to c, with 84% of its kinetic energy on Br and 15% on Hf; and the lowest mode of the waves that double the cell, at q = (0, 0, 3/2), is 12 cm⁻¹, moving the atoms mostly perpendicular to c, with 67% of its kinetic energy on Hf and 28% on Br. Under 40 cm⁻¹ the fit can be off by tens of cm⁻¹, and can hide a weak instability. A mode can be low because its atoms are heavy, so these shares needn't show which atom is held most loosely.", "A separate calculation of its harmonic spectrum, by frozen waves, found no imaginary mode at its own wavevectors."]}, "run_times": {"this_property": ["Drawing of randomly displaced supercells: 1 s on 4 vCPUs (AMD EPYC).", "r²SCAN+rVV10 single point, 126 runs: from 7 s (18 atoms, 2×2×2 k-mesh) to 23 s (30 atoms, 2×2×2 k-mesh) on 4 vCPUs (AMD EPYC), summing to 30 min.", "r²SCAN+rVV10 single point, 2 runs (30 atoms, 12 k-points): 10 to 11 s each on 16 vCPUs (AMD EPYC).", "r²SCAN DFPT permittivity and Born charges with their ground state (6 atoms, 169 k-points, further k-points of its own for the field's response): 20 s on 4 vCPUs (AMD EPYC).", "phono3py and FourPhonon, phonon Boltzmann transport with three-phonon scattering and randomly sampled four-phonon processes, after a fit of force constants to given forces (6 atoms, 2,025 three-phonon q-points): 2.8 min on 16 vCPUs (AMD EPYC).", "Together these used 2.9 vCPU-hours."]}}